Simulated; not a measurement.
{"formula": "RbNaZrBr6", "space_group": "P-31c", "property": "relaxed structure and formation energy", "method": {"name": "r²SCAN+rVV10", "program": "dft"}, "notes": ["A learned potential took the relaxation's first steps, and DFT finished it. No distortion of lower symmetry was looked for, except any that an order of spins or orbitals brings, so the crystal may be unstable against one.", "The hull is built from a list of measured and predicted phases of these elements, in the same method. Most of those were relaxed by a learned potential and then loosely by DFT, which in a few left the potential's cell as it was.", "In our tests the cohesive energies of 22 transition metals missed by 0.4 eV per atom on average, and a compound carries its elements' errors in proportion.", "Our list of phases has no other structure of this formula, so none was compared.", "The gap of a halide in r²SCAN+rVV10 is typically 25 to 35% too narrow, by our tests."], "values": {"formation_energy_eV_per_atom": -1.733, "energy_above_hull_meV_per_atom": 42, "cohesive_energy_eV_per_atom": 3.6, "band_gap_eV": 3.37, "gap_is_direct": false, "least_direct_gap_eV": 3.38, "density_g_per_cm3": 3.5, "volume_Å3_per_atom": 35.82, "magnetic_order": "none", "dimensions_of_bonding": 3, "is_polar": false, "nearest_neighbours_Å": {"Zr–Br": 2.64, "Na–Br": 2.92, "Rb–Br": 3.36}, "neighbours": {"Rb": "6 Br at 3.36 Å [RbBr₆ octahedron]", "Na": "6 Br at 2.92 Å [NaBr₆ octahedron, angles 76 to 96°]", "Zr": "6 Br at 2.64 Å [ZrBr₆ octahedron, angles 86 to 96°]", "Br": "1 Zr at 2.64 Å, 1 Na at 2.92 Å and 1 Rb at 3.36 Å"}, "lowest_mixture_of_other_formulas": [{"formula": "Na2ZrBr6", "space_group": "P-31m", "share_of_atoms": 0.5, "formation_energy_eV_per_atom": -1.689, "structure_is_by_analogy": true}, {"formula": "Rb2ZrBr6", "space_group": "Fm-3m", "share_of_atoms": 0.5, "formation_energy_eV_per_atom": -1.861, "structure_is_by_analogy": true}], "energy_above_that_mixture_meV_per_atom": 42}, "structure": {"cell": {"a": 7.32, "c": 13.893}, "sites": [["Rb", "2b", 0, 0, 0], ["Na", "2c", "1/3", "2/3", 0.25], ["Zr", "2d", "2/3", "1/3", 0.25], ["Br", "12i", 0.0289, 0.3892, 0.6387]], "relaxed_in": "r²SCAN+rVV10", "before_relaxation": {"source": "a calculated one from the Alexandria database", "space_group": "P-31c", "cell": {"a": 7.502, "c": 14.594}, "sites": [["Rb", "2b", 0, 0, 0], ["Na", "2c", "1/3", "2/3", 0.25], ["Zr", "2d", "2/3", "1/3", 0.25], ["Br", "12i", 0.0346, 0.3905, 0.6437]]}}, "notes_on_the_results": {"notes": ["Through its 6 Br, Na shares edges with 3 Zr. Through its 6 Br, Zr shares edges with 3 Na. That count leaves out Rb.", "The formation energy is relative to bcc Rb, bcc Na, ω-Zr (lower in r²SCAN+rVV10 than its usual form) and solid Br₂.", "No moments survive from a start with parallel spins.", "The band gap is indirect, from a point near k = (0.2, 0.2, 0) to Γ. The least direct gap lies at Γ. Here k is in the reciprocal axes of the conventional cell."], "on_the_method": {"known_error": "On compounds with a large volume per atom in our tests, it missed measured formation enthalpies by 0.06 eV per atom and volumes by 1.7% on average. Its competing phases and elements may have used any of our builds. Put on one zero, their energies agreed within 0.13 meV per atom in nine of ten, but about one magnetic run in fifty ended in another state."}}, "run_times": {"relaxation_and_ground_state": ["The learned potential PET-MAD, first guess at the structure, which DFT may not use (18 atoms): 14 s on 4 vCPUs (AMD EPYC).", "r²SCAN+rVV10 single point (18 atoms, 32 k-points, spin-polarised): 12 s on 16 vCPUs (Intel Xeon).", "r²SCAN+rVV10 relaxation, 3 runs (18 atoms): from 10 s (32 k-points, 2 steps) to 14 s (32 k-points, 7 steps) on 16 vCPUs (Intel Xeon), summing to 37 s.", "r²SCAN+rVV10 single point with band energies, 2 runs (18 atoms, 32 k-points): 8 s (bands at 29 k-points) and 9 s (bands at 22 k-points) on 16 vCPUs.", "Together these used 19 vCPU-minutes."]}}